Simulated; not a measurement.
{"material": "amorphous Si oxynitride with 17% N", "nominal_atomic_percent": {"N": 11.02, "O": 53.81, "Si": 35.17}, "how_its_cells_were_made": "The learned potential PET-MAD-S 1.6 cooled 6 melts of about 100 atoms (starting temperature 3800 to 4500 K) at 84 to 99 K/ps, with its pressure corrected to DFT's, to 45% of their starting temperature, and then to 300 K in a few ps. VASP, in r²SCAN+rVV10 without spin, then relaxed each glass's atoms and volume at 0 K. Springs kept the hot anions from pairing. So fast a quench leaves more disorder than a real glass has, and the composition may really crystallise or unmix.", "cell": "Number 5 of 6. One cell's values scatter about the glass's.", "atoms_in_the_cell": {"N": 12, "O": 54, "Si": 36}, "structure": {"method": "A learned potential's quench, last relaxed in r²SCAN+rVV10 by our DFT code.", "cubic_cell_side_angstrom": 11.235, "positions_angstrom": {"N": [[10.86, 2.86, 3.54], [8.94, 9.13, 1.93], [3.42, 7.59, 6.45], [10.62, 4.07, 1.01], [6.87, 4.97, 4.33], [4.14, 5.52, 4.5], [6.08, 7.14, 6.03], [5.26, 9.55, 5.06], [8.03, 11.11, 0.51], [1.52, 6.8, 8.55], [9.57, 6.7, 0.76], [3.83, 11.13, 9.26]], "O": [[7.12, 1.91, 10.5], [2.02, 7.24, 4.23], [7.48, 7.98, 10.94], [5.54, 7.17, 9.4], [9.93, 0.84, 5.18], [3.74, 9.32, 0.24], [9.76, 9.17, 10.66], [6.21, 10.46, 9.95], [8.03, 4.72, 6.62], [5.77, 4.87, 8.28], [4.93, 9.26, 7.69], [8.89, 11.16, 9.24], [0.76, 4.78, 10.22], [9.35, 9.5, 4.47], [1.02, 3.01, 5.87], [2.74, 10.23, 5.28], [5.1, 0.49, 0.46], [6.67, 5.99, 1.96], [9.03, 4.81, 2.62], [1.1, 2.3, 11.02], [4.53, 0.91, 5.92], [8.97, 10.32, 6.85], [11.05, 8.01, 3.19], [1.45, 1.01, 4.43], [5.63, 4.97, 10.94], [8.13, 4.22, 0.11], [2.31, 3.5, 3.56], [6.62, 11.19, 7.7], [6.78, 10.34, 2.83], [9.91, 2.76, 10.13], [10.74, 0.23, 0.14], [8.39, 2.82, 4.57], [4.34, 6.8, 0.87], [4.43, 4.45, 2.04], [0.51, 5.55, 2.96], [4.4, 11.14, 3.4], [4.62, 8.61, 2.58], [2.01, 0.62, 7.09], [8.9, 0.76, 2.86], [6.26, 2.94, 6.13], [2.37, 0.21, 0.4], [7.92, 6.27, 8.83], [1.1, 0.17, 9.39], [7.95, 3.58, 8.79], [4.71, 2.84, 4.09], [8.5, 7.11, 3.7], [3.63, 3.29, 6.44], [7.6, 8.83, 8.45], [1.96, 5.33, 5.99], [1.82, 3.96, 8.2], [3.46, 5.34, 9.63], [2.09, 7.7, 1.76], [2.11, 9.43, 8.03], [0.24, 10.23, 5.88]], "Si": [[9.49, 1.8, 3.97], [1.88, 5.3, 9.15], [1.52, 11.19, 5.68], [1.15, 2.6, 4.31], [1.09, 7.1, 2.93], [5.37, 9.81, 3.35], [3.8, 10.91, 11.05], [7.4, 4.91, 8.11], [0.99, 0.7, 10.9], [9.49, 8.37, 3.32], [7.45, 3.79, 5.43], [5.69, 5.97, 5.02], [5.0, 8.39, 6.29], [2.31, 10.98, 8.43], [2.13, 3.87, 6.65], [2.88, 6.44, 5.31], [7.14, 7.6, 9.4], [9.28, 5.13, 0.8], [7.77, 5.79, 3.15], [6.61, 0.44, 11.0], [8.0, 10.37, 8.11], [5.35, 10.56, 8.56], [8.29, 3.03, 10.24], [9.91, 10.51, 5.59], [3.63, 8.15, 1.36], [3.86, 4.08, 3.5], [4.78, 2.48, 5.67], [8.94, 8.17, 0.44], [2.36, 7.88, 7.75], [9.41, 10.75, 10.73], [5.29, 5.54, 1.17], [10.74, 4.31, 2.63], [4.18, 10.87, 4.99], [0.02, 3.47, 10.82], [5.03, 5.6, 9.55], [8.2, 10.66, 2.12]]}}, "density": {"method": "The volume that VASP's r²SCAN+rVV10 gave after the learned potential's quench.", "known_error": "It was 4% from the measured density (root mean square) in 45 oxide glasses and dense films.", "g_per_cm3": 2.39}, "thermal_conductivity": {"method": "Calculated by the harmonic theory of Allen and Feldman, in r²SCAN+rVV10 without spin, by our plane-wave PAW DFT code. That relaxed the cell's atoms again at its volume, to 0.003 eV/Å, and found its force constants by perturbation theory, at 500 eV and Γ. They were interpolated to 4×4×4 wavevectors, with the long-ranged forces of the Born charges. A mode's diffusivity sums its couplings to the others by the heat flux, and we gave that sum's delta function a Gaussian's standard deviation of 1.5 meV, which is four spacings of the lower half of the modes. The modes have Bose–Einstein statistics, and the structure is frozen at every temperature. Anharmonicity, the long free paths of sound waves, any electrons' heat and a film's interfaces are left out.", "known_error": "It usually reads low, and it failed its check on films. For about 55 bulk oxide glasses at room temperature, it gave a median 0.8 of the measured value, and 0.65 to 1.1 for eight in ten. About a quarter of those were measured as diffusivities, which we multiplied by our own heat capacities. For 19 oxide and nitride films the median was 0.8 too, but that range was 0.5 to 1.6, and it predicted the changes between one laboratory's films no better than assuming none. In–Zn and In–Ga–Zn oxides read 0.45 to 0.75, and no oxide of Hf or Zr could be checked. Other temperatures are nearly unchecked, and the cold values can be much lower still, as Si₃N₄'s was at 100 K.", "at_300_k_w_per_m_k": 1.01, "along_x_y_and_z_at_300_k_w_per_m_k": [1.09, 1.05, 0.884], "by_temperature_w_per_m_k": {"100 K": 0.457, "150 K": 0.667, "200 K": 0.816, "250 K": 0.926, "300 K": 1.01, "400 K": 1.12, "500 K": 1.19, "600 K": 1.24}}, "dielectric_response": {"method": "Perturbation theory in r²SCAN+rVV10 by our DFT code, on a shifted 2×2×2 mesh, with the ions' part from the harmonic modes at Γ. One soft mode can dominate that part in a cell.", "known_error": "These weren't themselves checked against measurements. In 356 oxide cells both constants were a median 2% above those of a method in VASP, whose static constant erred by about 25% against measured oxides. That one was 1.6 to 1.8 times too high for five of nine films with much La or Zr, and only 0.4 to 0.6 of the four highest measured constants, those of Nb₂O₅, SrTa₂O₆, LaLuO₃ and a bismuth borate.", "electronic_dielectric_constant": 2.46, "static_dielectric_constant": 4.56, "mean_born_charges_e": {"N": -1.95, "O": -1.7, "Si": 3.2}}, "run_times": ["r²SCAN+rVV10 relaxation, perturbation theory with a field and Allen–Feldman sums in our DFT code (102 atoms): 481 s on 16 vCPUs (AMD EPYC)."]}